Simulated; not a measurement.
{"formula": "ZnN4H8Te", "space_group": "P2_1", "property": "band gap under pressure", "method": {"name": "r²SCAN+rVV10, from cells of slightly less and more volume with the shape and atoms relaxed, at 0 K", "program": "dft", "known_error": "In our tests of r²SCAN on nine mostly stiff crystals without moments, the gap's dE/d ln V was on average 1.0 eV from the measured one and its dE/dP 7 meV per GPa, though a soft crystal's error per GPa can be many times that."}, "notes": ["Its molecules, chains or layers are only weakly bound to one another, so the modulus, and any slope per GPa, is rough.", "The slopes leave out spin–orbit coupling, which can change them.", "The remaining notes are on the crystal's structure and ground state.", "The gap in r²SCAN+rVV10 is typically 20 to 30% too narrow, by our tests."], "caution": "The crystal's structure or ground state is in some doubt; see the notes after the results.", "values": {"gap_slope_with_pressure_meV_per_GPa": 143, "gap_slope_with_log_volume_eV": -3.08, "least_direct_gap_slope_with_log_volume_eV": -3.13, "hydrostatic_bulk_modulus_GPa": 21.5}, "structure": {"cell": {"a": 7.144, "b": 11.327, "c": 7.298, "beta": 101.58}, "sites": [["Zn", "2a", 0.063, 0, 0.1004], ["Zn", "2a", 0.4079, 0.4274, 0.6722], ["N", "2a", 0.1104, 0.5709, 0.4259], ["N", "2a", 0.1547, 0.1731, 0.075], ["N", "2a", 0.1618, 0.9413, 0.8679], ["N", "2a", 0.1688, 0.815, 0.8536], ["N", "2a", 0.2438, 0.2834, 0.5627], ["N", "2a", 0.2878, 0.1816, 0.6839], ["N", "2a", 0.3134, 0.5519, 0.4639], ["N", "2a", 0.3301, 0.211, 0.1972], ["H", "2a", 0.0481, 0.2274, 0.1036], ["H", "2a", 0.0691, 0.9731, 0.7516], ["H", "2a", 0.0694, 0.5701, 0.5521], ["H", "2a", 0.0853, 0.6541, 0.3714], ["H", "2a", 0.1022, 0.3022, 0.5527], ["H", "2a", 0.1652, 0.1873, 0.9382], ["H", "2a", 0.268, 0.2628, 0.431], ["H", "2a", 0.2369, 0.7935, 0.7478], ["H", "2a", 0.2503, 0.7845, 0.9755], ["H", "2a", 0.2774, 0.1073, 0.6023], ["H", "2a", 0.294, 0.9767, 0.8685], ["H", "2a", 0.3474, 0.5243, 0.3408], ["H", "2a", 0.3677, 0.2902, 0.146], ["H", "2a", 0.3835, 0.6304, 0.4963], ["H", "2a", 0.4281, 0.1883, 0.7482], ["H", "2a", 0.433, 0.1518, 0.1796], ["Te", "2a", 0.2525, 0.8809, 0.3772], ["Te", "2a", 0.3103, 0.5063, 0.9701]], "relaxed_in": "r²SCAN+rVV10", "starting_structure": "a measured one from the Crystallography Open Database"}, "ground_state": {"method": "r²SCAN+rVV10", "program": "dft", "energy_above_hull_meV_per_atom": 157, "band_gap_eV": 3.46, "band_gap_with_spin_orbit_eV": 3.4, "magnetic_order": "none"}, "notes_on_the_results": {"notes": ["With 2% less and more volume (steps of 0.02 in ln V), and the shape and atoms relaxed, the pressure changes by +0.45 and −0.41 GPa, which is a bulk modulus of 21.5 GPa. Each 1% of volume changes a by 0.28%, b by 0.32% and c by 0.36%, and the angles too.", "The r²SCAN+rVV10 gap changes by +62 meV when squeezed and by −62 meV when stretched, so dE/d ln V is −3.08 eV and dE/dP is 143.3 meV per GPa.", "The least direct gap changes by +63 meV when squeezed and by −63 meV when stretched, so its dE/d ln V is −3.13 eV and its dE/dP is 145.8 meV per GPa.", "The remaining notes are on the crystal's structure and ground state.", "Learned potentials relaxed some other structures of this formula and put them higher, and DFT didn't calculate them, so one may still be lower."]}, "run_times": {"this_property": ["r²SCAN+rVV10 relaxation in a fixed cell, 7 runs (56 atoms, 72 k-points): from 38 s (3 steps) to 4.2 min (7 steps) on 16 vCPUs, summing to 15 min.", "r²SCAN+rVV10 single point with band energies, 3 runs (56 atoms, 20 k-points, bands at 18 k-points): 24 to 26 s each on 16 vCPUs (Intel Xeon), summing to 75 s.", "Together these used 4.3 vCPU-hours."]}}